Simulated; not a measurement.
{"formula": "BaYFe2O5", "space_group": "Pmma", "property": "effective masses", "method": {"name": "r²SCAN+U without spin–orbit coupling or phonons, as the bare bands' conductivity masses, averaged over each edge's carriers at 300 K", "program": "The DFT code and BoltzTraP2 26.3.1"}, "notes": ["A carrier's mass is the harmonic mean over directions.", "The distance to the next band is the least at one k-point, among the states within 0.1 eV of the edge.", "The moments are held in their order, which a real crystal may have lost at 300 K. Another order, even of nearly the same energy, can halve or double a heavy mass.", "Values are capped at 50 mₑ. A heavier mass is only rough, and the interpolation's noise can make it far too light.", "These masses can depend strongly on the U, and with the same U two codes differed by a quarter in one of our tests. Real carriers in such a crystal may hop as small polarons, which are left out.", "The remaining notes are on the crystal's structure and ground state.", "In our tests on oxides, the gap in r²SCAN with a U missed measured ones by 0.5 eV on average, and was about as often too wide as too narrow.", "r²SCAN+U can choose the wrong magnetic order, or give one to a crystal that really has none."], "caution": "Some of these results are doubtful; see the notes after them.", "values": {"electron_mass_mₑ": 1.2, "electron_masses_by_direction_mₑ": {"along c": 0.69, "along a": 1.4, "along b": 2.8}, "electron_density_of_states_mass_mₑ": 1.3, "effective_density_of_conduction_states_at_300_K_per_cm3": 3.7e+19, "distance_to_the_next_conduction_band_of_its_spin_eV": 0.27, "hole_mass_mₑ": 8.9, "hole_masses_by_direction_mₑ": {"along a": 3.3, "along c": 44, "along b": "over 50"}, "hole_density_of_states_mass_mₑ": 13, "effective_density_of_valence_states_at_300_K_per_cm3": 1.2e+21, "distance_to_the_next_valence_band_of_its_spin_eV": 0.0}, "structure": {"cell": {"a": 8.069, "b": 3.844, "c": 7.568}, "sites": [["Ba", "2a", 0, 0, 0], ["Y", "2c", 0, 0, 0.5], ["Fe", "2f", 0.25, 0.5, 0.255], ["Fe", "2f", 0.25, 0.5, 0.731], ["O", "2e", 0.25, 0, 0.3143], ["O", "2e", 0.25, 0, 0.6775], ["O", "2f", 0.25, 0.5, 0.0051], ["O", "4j", 0.0127, 0.5, 0.3126]], "relaxed_in": "r²SCAN+U (U = 2.5 eV on Fe)", "starting_structure": "a measured one from the Crystallography Open Database"}, "ground_state": {"method": "r²SCAN+U", "program": "dft", "energy_above_hull_meV_per_atom": 19, "magnetic_order": "antiferromagnetic"}, "notes_on_the_results": {"notes": ["Holes: 3.28 mₑ along a, 43.5 along c and 95 along b, with a harmonic mean of 8.87. Their density-of-states mass, with all bands and valleys, is 13.3 mₑ. At the edge's own wavevector, the next band of its spin lies 0.08 eV lower. Among the states within 0.1 eV of the edge, that vertical distance falls to zero.", "The magnetic cell is twice as large as the crystal's primitive cell. That folds the bands, so the next band can be the same one, brought from another wavevector.", "The remaining notes are on the crystal's structure and ground state.", "The lowest calculated mixture of competing phases rests on the fitted energy of Fe, with which that metal's compounds are usually off by 0.1 eV for each of its atoms, and seldom by over 0.3. Alloys and other metal-rich compounds of Fe are left out in r²SCAN+U, and one of them might lower the mixture."], "on_the_method": {"known_error": "We have no test on magnets or on bands as narrow as its holes', whose masses depend strongly on the functional and the U, and whose real carriers often hop as small polarons."}}, "run_times": {"this_property": ["r²SCAN+U single point with band energies, 7 runs (36 atoms, 96 k-points, spin-polarised): from 31 s (bands at 1 k-point) to 2.6 min (bands at 320 k-points) on 16 vCPUs (AMD EPYC), summing to 12 min.", "BoltzTraP2, band interpolation and Boltzmann transport (36 atoms, 12 bands, 530 irreducible k-points): 11 s on 4 vCPUs (AMD EPYC).", "Together these used 3.2 vCPU-hours."]}}